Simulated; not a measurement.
{"formula": "NiSeO4", "space_group": "Pmn2_1", "property": "orbital make-up of the electronic states", "method": {"name": "r²SCAN+U (U = 2.4 eV on Ni), with Löwdin's projections of the states", "program": "our DFT code", "known_error": "In our tests on eleven compounds of Cr to Ni, VASP's U, which acts on other orbitals than our DFT code's, gave the d states 1 to 9 points more of the valence edge, in one made the lowest empty state another band's, and moved the d states' centre up by up to 0.4 eV and the anion's p down by up to 0.6 in the five where those were compared, while another choice of orbitals often changes a share by 10 to 60% of itself."}, "notes": ["Our DFT code projects the states on free atoms' orbitals, made orthogonal by Löwdin's method, and our own script averages over energy, so counts and shares are approximate.", "A shell's centre is the mean energy of the middle 80% of its filled states, over all its element's atoms, and its marks are the means around their 10% and 90% points. Its count includes its share of the bonds, so a formally empty shell has one too.", "What a shell has below the lowest energy that is counted, as in the 2s bands of N, O and F, is left out, so its count can be short.", "Energies are from the valence-band top, and states are counted down to −12 eV. A shell may have gaps between its marks, so its centre is a mean and needn't be a level. Weight in a distant band can pull a mark far out, and the centre too.", "The U lowers the filled states of the shell that it acts on and raises the empty ones, so these figures depend on its size.", "The shares of the highest filled and the lowest empty state are means over any states that are degenerate with them. Those within 0.3 eV can differ, since a flatter band nearby can outweigh that state.", "These states are calculated without spin–orbit coupling, which would split Se 4p.", "The remaining notes are on the crystal's structure and ground state.", "In our tests on oxides of divalent Mn or Ni, the gap in r²SCAN with a U was mostly too narrow, by up to 1.8 eV.", "r²SCAN+U can choose the wrong magnetic order, or give one to a crystal that really has none."], "caution": "Some of these results are doubtful; see the notes after them.", "values": {"filled_shells": {"Ni 3d": {"electrons_per_atom": 8.2, "centre_eV": -2.42, "lower_mark_eV": -4.9, "upper_mark_eV": -0.7}, "Se 4p": {"electrons_per_atom": 1.4, "centre_eV": -5.73, "lower_mark_eV": -6.6, "upper_mark_eV": -2.6}, "O 2p": {"electrons_per_atom": 4.9, "centre_eV": -2.7, "lower_mark_eV": -6.5, "upper_mark_eV": -0.5}}, "shares_within_0.3_eV_of_the_valence_band_top_percent": {"O 2p": 78, "Ni 3d": 21, "the rest": 1}, "shares_within_0.3_eV_of_the_conduction_band_bottom_percent": {"O 2p": 26, "Ni 3d": 15, "Se 4p": 1, "the rest": 58}, "shares_of_the_highest_filled_state_percent": {"O 2p": 77, "Ni 3d": 22, "the rest": 1}, "shares_of_the_lowest_empty_state_percent": {"O 2p": 25, "Ni 3d": 4, "Se 4p": 1, "the rest": 70}}, "structure": {"cell": {"a": 5.84, "b": 4.914, "c": 4.773}, "sites": [["Ni", "2a", 0, 0.0447, 0], ["Se", "2a", 0, 0.6516, 0.4249], ["O", "2a", 0, 0.3392, 0.319], ["O", "2a", 0, 0.685, 0.7644], ["O", "4b", 0.2183, 0.8251, 0.2802]], "relaxed_in": "r²SCAN+U (U = 2.4 eV on Ni)", "starting_structure": "a calculated one from the Alexandria database"}, "ground_state": {"method": "r²SCAN+U", "program": "our DFT code", "energy_above_hull_meV_per_atom": 56, "magnetic_order": "antiferromagnetic"}, "notes_on_the_results": {"notes": ["The rest of the states lies in shells that aren't named, such as most elements' outer s, or in no orbital, as between the atoms. At the conduction-band bottom it is so large that the named shells are a poor description. Most metals' empty p shells aren't projected on, so their neighbours' counts and shares take in part of that weight.", "The remaining notes are on the crystal's structure and ground state.", "The crystal lies 56 meV per atom above another structure of this formula, a measured one (COD 1537319) in space group Cmcm."]}, "run_times": {"this_property": ["Our DFT code, r²SCAN+U single point with density of states (24 atoms, 90 k-points, 720-point k-mesh for the density of states, spin-polarised): 60 s on 16 vCPUs (AMD EPYC)."]}}